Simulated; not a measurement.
{"formula": "BaBiS2F", "space_group": "P4/nmm", "property": "refractive index and optical absorption", "method": {"name": "r²SCAN+rVV10 by independent particles, moved to HSE06's gap, without excitons, local fields, phonons or spin–orbit coupling", "program": "dft", "known_error": "In our tests on 54 crystals with direct gaps over 1.2 eV, it missed the refractive index measured below the gap by 3% on average, while Abbe numbers were about a quarter too high, and absorption near the edge was often only half the measured."}, "notes": ["If p, d or f levels of Bi form a band edge, spin–orbit coupling mixes them, which can shrink the spread between polarisations.", "The onsets share the error of HSE06's gap. In our tests on 56 compounds of Tl, Pb or Bi, HSE06 without spin–orbit coupling missed the measured gap by 0.5 eV on average, and was usually too wide.", "Coordinates of k are in the reciprocal axes of the conventional cell.", "The remaining notes are on the crystal's structure and ground state.", "The ground state's two gaps alone don't show whether spin–orbit coupling has inverted the bands.", "Without spin–orbit coupling, the gap in r²SCAN+rVV10 of a compound of Pb, Bi or Po can be far wider than the real one, as it is in PbTe and Bi₂Te₃.", "With spin–orbit coupling a gap in r²SCAN+rVV10 is usually too narrow, unless the bands are inverted, so it needn't be nearer the real one than the gap without."], "caution": "Some of these results are doubtful; see the notes after them.", "values": {"refractive_index_at_long_wavelengths": 3.09, "electronic_permittivity": 9.68, "refractive_index_at_589_nm": 3.89, "refractive_index_at_589_nm_by_polarisation": {"across c": 4.37, "along c": 2.91}, "birefringence_at_long_wavelengths": 0.818, "birefringence_at_589_nm": 1.458, "abbe_number": null, "onset_of_direct_absorption_at_1_per_μm_eV": 1.33, "onset_above_band_gap_eV": 0.01, "onset_of_direct_absorption_at_10_per_μm_eV": 1.85, "direct_absorption_at_589_nm_per_μm": 24, "efficiency_of_an_ideal_solar_cell_0.5_μm_thick_by_direct_absorption_percent": 33.1}, "structure": {"origin_choice": 2, "cell": {"a": 4.143, "c": 14.242}, "sites": [["Ba", "2c", 0.25, 0.25, 0.112], ["Bi", "2c", 0.25, 0.25, 0.6244], ["S", "2c", 0.25, 0.25, 0.3909], ["S", "2c", 0.25, 0.25, 0.7979], ["F", "2a", 0.75, 0.25, 0]], "relaxed_in": "r²SCAN+rVV10", "starting_structure": "a calculated one from the Alexandria database"}, "ground_state": {"method": "r²SCAN+rVV10", "program": "dft", "energy_above_hull_meV_per_atom": 26, "magnetic_order": "none"}, "notes_on_the_results": {"notes": ["Every transition is moved up by 0.26 eV, which makes the least direct gap 1.33 eV, as in HSE06. That is also its band gap, to within 0.02 eV.", "The transition across r²SCAN+rVV10's least direct gap, at a point near k = (0.47, 0, 0), is allowed: its Kane energy 2|p|²/m is 1.46 eV, as a mean over polarisations (2.2 across c and 0.00 along c).", "Some polarisation reaches 1 per μm at 1.33 eV, and at 2.14 eV all of them do, a spread of 0.81 eV. By axis, it is first reached at 1.33 eV across c and 2.14 eV along c.", "Up to 8 eV, the mean ε₂, smoothed, has peaks of 17 at 2.8 eV, 7.7 at 5.2 eV and 5.5 at 7.0 eV.", "Light of 589 nm lies above the direct gap, so the index there is the real part of a complex one, which we haven't tested and which can change fast with the wavelength. The mean index doesn't rise from 656 nm to 486, where it is 3.99 and 3.59, so it has no Abbe number.", "The mean indices, the absorption, its onsets and the efficiency are from n and k averaged over the three principal polarisations, whose permittivities are the eigenvalues of the complex tensor. The electronic permittivity is the mean of those eigenvalues in the static limit, and so needn't be the mean index squared. At 589 nm the three polarisations have indices of 2.91, 4.37 and 4.37, and coefficients 4πk/λ of 0.25, 35 and 35 per μm. Where the polarisations differ much, a real film or powder can be far from their mean, depending on its grains' size and orientation.", "Sunlight (AM1.5G) offers 35.4 mA/cm² above the band gap of 1.32 eV, of which a film 500 nm thick on a mirror, with no reflection at its front, absorbs 35.0. With only the radiative loss of a perfect absorber with that gap, a film's efficiency would be 33.1%.", "Spin–orbit coupling, which is left out, narrows the least direct gap by 0.50 eV, and may move the onsets by as much. A solar cell's efficiency could be far from this one."]}, "run_times": {"this_property": ["HSE06 single point with band energies (10 atoms, 98 k-points, bands at 4 k-points): 31 s on 16 vCPUs (AMD EPYC).", "r²SCAN+rVV10 single point with independent-particle optics, 2 runs (10 atoms, 64 k-points): 18 s (1 k-point for the optics, 26 empty bands) and 5.1 min (56 empty bands) on 4 vCPUs (AMD EPYC).", "Together these used 30 vCPU-minutes."]}}